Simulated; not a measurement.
{"formula": "Sr6YCr(BO3)6", "space_group": "R-3", "property": "relaxed structure and formation energy", "method": {"name": "r²SCAN+U (U = 1 eV on Cr)", "program": "dft", "known_error": "On oxides and halides with a U in our tests, it missed measured formation enthalpies by 0.03 eV per atom and volumes by 1% on average. Its competing phases and elements may have used any of our builds. Put on one zero, their energies agreed within 0.13 meV per atom in nine of ten, but about one magnetic run in fifty ended in another state."}, "notes": ["A learned potential took the relaxation's first steps, and DFT finished it. No distortion of lower symmetry was looked for, except any that an order of spins or orbitals brings, so the crystal may be unstable against one.", "The hull is built from a list of measured and predicted phases of these elements, in the same method. Most of those were relaxed by a learned potential and then loosely by DFT, which in a few left the potential's cell as it was.", "The energies of the metals with a U, and of O₂, F₂ and Cl₂, each have a shift that is fitted to measured formation enthalpies.", "A label such as O1 counts that element's sites, in the structure's order.", "Our list of phases has no other structure of this formula, so none was compared.", "In our tests on oxides, the gap in r²SCAN with a U missed measured ones by 0.5 eV on average, and was about as often too wide as too narrow.", "r²SCAN+U can choose the wrong magnetic order, or give one to a crystal that really has none."], "caution": "Some of these results are doubtful; see the notes after them.", "structure": {"cell": {"a": 12.194, "c": 9.141}, "sites": [["Sr", "18f", 0.0426, 0.4716, 0.3049], ["Y", "3a", 0, 0, 0], ["Cr", "3b", 0, 0, 0.5], ["B", "18f", 0.057, 0.1923, 0.2414], ["O", "18f", 0.0071, 0.2632, 0.1908], ["O", "18f", 0.0326, 0.8715, 0.1509], ["O", "18f", 0.0432, 0.157, 0.3874]], "relaxed_in": "r²SCAN+U (U = 1 eV on Cr)", "before_relaxation": {"source": "a calculated one from the Materials Cloud three-dimensional crystals database, as copied in the data set Massive Atomic Diversity", "space_group": "R-3", "cell": {"a": 12.104, "c": 9.105}, "sites": [["Sr", "18f", 0.0427, 0.4717, 0.3043], ["Y", "3a", 0, 0, 0], ["Cr", "3b", 0, 0, 0.5], ["B", "18f", 0.0569, 0.1919, 0.2408], ["O", "18f", 0.0076, 0.2645, 0.1893], ["O", "18f", 0.0306, 0.8702, 0.1507], ["O", "18f", 0.0424, 0.1568, 0.3881]]}}, "values": {"formation_energy_eV_per_atom": -3.153, "energy_above_hull_meV_per_atom": 0, "band_gap_eV": 3.83, "gap_is_direct": false, "least_direct_gap_eV": 3.86, "density_g_per_cm3": 4.31, "volume_Å3_per_atom": 12.26, "magnetic_order": "ferromagnetic", "kind_of_order_is_decided_in_this_method": false, "net_moment_μB_per_formula_unit": 3.0, "dimensions_of_bonding": 3, "is_polar": false, "nearest_neighbours_Å": {"B–O": 1.36, "Cr–O": 2.0, "Y–O": 2.27, "Sr–O": 2.53}, "neighbours": {"Sr": "9 O at 2.53 to 2.85 Å", "Y": "6 O at 2.27 Å [YO₆ octahedron, angles 87 to 93°]", "Cr": "6 O at 2.00 Å [CrO₆ octahedron, angles 84 to 96°]", "B": "3 O (1 at 1.36 and 2 at 1.39 Å)", "O1": "1 B at 1.36 Å and 4 Sr at 2.58 to 2.85 Å", "O2": "1 B at 1.39 Å, 1 Y at 2.27 Å and 2 Sr at 2.53 and 2.64 Å", "O3": "1 B at 1.39 Å, 1 Cr at 2.00 Å (B–O–Cr 137°) and 3 Sr (1 at 2.62, 1 at 2.70 and 1 at 2.82 Å)"}, "shortest_distances_of_other_pairs_Å": {"Sr–B": 2.9, "Sr–Cr": 3.37, "Sr–Sr": 3.87}, "lowest_mixture_of_other_formulas": [{"formula": "Sr3Cr(BO3)3", "space_group": "R-3", "share_of_atoms": 0.5, "formation_energy_eV_per_atom": -3.011, "structure_is_by_analogy": true}, {"formula": "Sr3(BO3)2", "space_group": "R-3c", "share_of_atoms": 0.344, "formation_energy_eV_per_atom": -3.178, "structure_is_from": "the Materials Project"}, {"formula": "YBO3", "space_group": "Cmcm", "share_of_atoms": 0.156, "formation_energy_eV_per_atom": -3.466, "structure_is_from": "the Materials Project"}], "energy_above_that_mixture_meV_per_atom": -14}, "notes_on_the_results": {"notes": ["Through its 9 O, Sr shares faces with 2 Sr and 1 Cr, edges with 5 Sr and 3 B, and corners with 4 Sr, 2 Y and 3 B. Through its 6 O, Y shares corners with 12 Sr and 6 B. Through its 6 O, Cr shares faces with 6 Sr, and corners with 6 B. Through its 3 O, B shares edges with 3 Sr, and corners with 3 Sr, 1 Y and 1 Cr.", "The formation energy is relative to fcc Sr (ferromagnetic in r²SCAN, unlike the real metal; the moments lower that metal by about 8 meV per Sr atom), hcp Y (ferromagnetic in r²SCAN, unlike the real metal; the moments lower that metal by about 40 meV per Y atom), Cr's fitted energy, α-rhombohedral B and O₂'s fitted energy.", "The magnetic order is undecided, since the lowest states are too close to rank with confidence. The spins lie 7.7 Å or more apart and hardly couple, so they would be paramagnetic at all but the lowest temperatures.", "Occupations of the d shells' natural orbitals, out of 1 for each spin, with U = 1 eV on Cr: Cr, majority 0.98 × 3, 0.29 × 2 and minority 0.23 × 2, 0.09 × 2, 0.07.", "The band gap is indirect, from the zone-boundary point k = (0.5, 0, 0.5) to Γ. Both edges of the gap belong to the majority spin. The least direct gap within one spin lies at Γ. Here k is in the reciprocal axes of the conventional cell."]}, "run_times": {"relaxation_and_ground_state": ["The learned potential PET-OMat, first guess at the structure, which DFT may not use (32 atoms): 12 s on 4 vCPUs (AMD EPYC).", "r²SCAN+U single point, 9 runs (spin-polarised): from 6 s (32 atoms, 3×3×3 k-mesh, light settings) to 90 s (64 atoms, 64 k-points) on 16 vCPUs (AMD EPYC), summing to 3.5 min.", "r²SCAN+U single point (32 atoms, 3×3×3 k-mesh, light settings): 11 s on 4 vCPUs (AMD EPYC).", "r²SCAN+U relaxation (32 atoms, 3×3×3 k-mesh, spin-polarised, 6 steps): 20 s on 16 vCPUs (AMD EPYC).", "r²SCAN+U single point with band energies, 2 runs (32 atoms, 128 k-points, spin-polarised): 26 s (bands at 33 k-points) and 32 s (bands at 51 k-points) on 16 vCPUs (AMD EPYC).", "Together these used 78 vCPU-minutes."]}}